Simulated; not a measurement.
{"fragment": "N2O", "formula": "N2O", "covered_by": "Cl*, 6 in the cell, or 6.0 a nm²", "face": "Rh(111)", "about": "Part of a network of reactions for the thermal atomic layer deposition of Rh on itself. The slab was cut from the crystal at rev-vdW-DF2's lattice (a = 3.811 Å), and is 6.6 Å thick, with its lowest 50% of atoms held. In rev-vdW-DF2's tests of this slab with Cl, CO and an adatom, a finer k-mesh than the energies' moved an energy of adsorption by up to 0.01 eV (0.6%), a wider cell (where the site was the same) by 0.04 eV (2.1%), and more held layers by 0.06 eV (3.0%), where the percentages are of those energies' mean size. The clean slab has no moment in rev-vdW-DF2, but r²SCAN+rVV10 has a magnetic state that is 3 meV an atom lower, which isn't used.", "method": "Plane-wave PAW DFT in our DFT code. rev-vdW-DF2 made the structures and vibrations, from starts that learned potentials proposed, and r²SCAN+rVV10, optB88-vdW and RPBE are single points on those structures. optB88-vdW is close kin to rev-vdW-DF2, so their agreement shows little. RPBE has no dispersion, so it binds large fragments too weakly, to the slab and to each other. A star marks what is adsorbed. Energies are electronic, with no zero-point energy unless they say so. PET-MAD ran with D3 dispersion. The slab is Rh64, with its lowest 32 atoms held, in a cell of 1.01 nm² by 25 Å, with a dipole correction. Its k-mesh is 2×2 shifted for structures and 3×3 shifted for energies, which are extrapolated from a Gaussian smearing of 0.2 eV. Each energy had a search for lower electronic states. rev-vdW-DF2's also tested for a magnet, and the other methods have spin only where it found one. In a bond or a structure the slab's atoms are marked (s) and the layer's (l), and z is from the slab's highest atom under the layer alone. Atoms count as bonded within 1.22 times the sum of their covalent radii plus 0.1 Å, and hollows of different stacking aren't told apart. Wavenumbers are with the slab held still, so by the reduced mass the stretch of a bond to one of its atoms is too low, by up to about half where that atom is much the lighter. The layer is held still too, so the stretch of a heavy atom's bond to one of its light atoms can be several times too low. The layer's copies are spectators, and whatever the equation names is added to them. Every structure has that same count, which stay whole on the slab but are arranged anew, and its energy is taken against the layer alone, as its own search arranged it, which needn't be the lowest way. What is added can squeeze the spectators into the rest of a small cell, which can cost more than on a wide face at this coverage. Only a metal atom that is added, bare or in a complex, may bond to spectators, and not if one of its ligands is their like. Any other bond to one counts as another species, and so as another step. Whether such a layer would form, or last at a process's temperature, isn't tested here.", "the_layer_alone_in_rev-vdW-DF2": {"copies_by_their_bonds": {"Cl to 3 Rh": 4, "Cl to 2 Rh": 2}}, "known_errors": ["Against 9 binding energies of H, O and small molecules on Ru, Rh and Ir, derived from measurements, the mean absolute error was 0.33 eV (29% of the mean size) in rev-vdW-DF2, 0.49 (43%) in r²SCAN+rVV10, 0.33 (29%) in optB88-vdW and 0.29 (25%) in RPBE. In rev-vdW-DF2, all of them were too strong. RPBE's error is mostly that of NH₃ and two alkanes, which it binds too weakly or not at all. In rev-vdW-DF2, 7 differences between them of over 0.2 eV (0.61 on average) were 25% off, and 100% had the right sign. So rev-vdW-DF2 missed our pass mark (0.2 eV and 25%, with differences under 50% off and 85% right in sign). Trends between faces are barely tested. No measured case had a halogen, a precursor or a large ligand, or was on Mo or a compound.", "That check is of clean faces. Among spectators only two values were checked, water's binding among O on Ru and CO's barrier to burning among O on Rh (with 0.44 of a layer, against the measured 0.5), and the mean absolute error was 0.18 eV (20% of the mean size) in rev-vdW-DF2, 0.33 (37%) in r²SCAN+rVV10, 0.18 (21%) in optB88-vdW and 0.27 (30%) in RPBE. These are too few for a pass.", "A lower arrangement may exist. A fragment that is no step's reactant has seldom had such a start.", "Of 161 random states and tops on covered faces, a search twice as long from another seed found one lower by over 0.1 eV for 29 (18%), by 1.12 eV at most, and only a higher one for 25. It found one for 1 of the 2 that had none.", "In 14 random cases with no spin in the narrower cells, VASP's r²SCAN+rVV10 gave the saddles' heights over their two ends within 0.008 eV of this program's on average (1.0% of their mean size), and 0.04 eV at worst."], "search": "The learned potential PET-MAD relaxed 56 starts, and then 32 changes to the lowest. The starts brought the free molecule down onto the layer or into a hole in it, or took its poses from the clean face, so a lower form may lie behind a barrier. Another learned potential relaxed the lowest again. DFT relaxed 6 of the proposed structures.", "reaction": "N2O(g) → N2O*", "its_energy_eV": {"covered": {"rev-vdW-DF2": -0.52, "r²SCAN+rVV10": -0.66, "optB88-vdW": -0.58, "RPBE": 0.05, "range": "0.71 eV, 157% of their mean size (0.14 eV without RPBE)", "signs": "differ, but only by RPBE's"}, "clean": {"rev-vdW-DF2": -0.6, "r²SCAN+rVV10": -0.79, "optB88-vdW": -0.57, "RPBE": 0.22}}, "rise_from_the_clean_face_eV": {"rev-vdW-DF2": 0.08, "r²SCAN+rVV10": 0.13, "optB88-vdW": 0.0, "RPBE": -0.18, "range": "0.31 eV, of values near zero (0.13 eV without RPBE)", "signs": "differ, but only by RPBE's"}, "entrance": "PET-MAD pressed the molecule through the layer onto the slab and lifted it off in several ways, and DFT relaxed only the highest point of the lowest one or two, with the height of its centre held and springs that keep its bonds from stretching far, which can raise it. A point whose layer then moved by over 0.8 Å is passed over, so the easiest way in may be lower. It lay 3.6 Å from the slab, and at -0.16 eV against the free molecule in rev-vdW-DF2. So no clear barrier over the gas was seen, but the potential may hide one further in. The layer moved by up to 0.4 Å in that relaxation, so a point further in may lie higher.", "in_rev-vdW-DF2": {"bonded": "N to 1 Rh", "bonded_on_the_clean_face": "N to 2 Rh; N to 1 Rh", "bonds_to_the_slab_Å": {"N1–Rh(s)": [1.99]}, "own_bonds_Å": {"N1–N2": 1.14, "N2–O3": 1.19}, "bader_charge_e": -0.08, "bader_charges_e": {"N1": -0.06, "N2": 0.28, "O3": -0.3}, "work_function_eV": {"the_layer_alone": 5.45, "with_it": 5.45}, "wavenumbers_cm-1": "22 25 163 163 221 443 444 1264 2315", "to_the_nearest_spectators_Å": ["N1–Cl(l) 3.57", "N1–Cl(l) 3.59", "N1–Cl(l) 3.60"], "structure_Å": "N1 0.00 0.00 2.06; N2 -0.02 0.01 3.20; O3 -0.03 0.02 4.39; Rh(s) 0.02 -0.01 0.07; Cl(l) -2.65 2.40 1.99; Cl(l) 3.42 1.10 1.99; Cl(l) -0.75 -3.52 1.99"}, "run_times": ["a search for a fragment's layers with the learned potential PET-MAD (80 atoms): 1,320 s on 16 vCPUs (AMD EPYC).", "anneals by molecular dynamics, and relaxations with a learned potential, and not DFT (70 atoms): 82 s on one shared H100.", "relaxations with a learned potential, and not DFT, 2 runs (70 to 73 atoms): 1 to 3 s each on one shared H100.", "rev-vdW-DF2 relaxation of a slab in our DFT code, 10 runs (70 to 73 atoms): 43 to 289 s each on 16 vCPUs (AMD EPYC, Intel Xeon).", "rev-vdW-DF2 single point on a slab in our DFT code, with a search for lower electronic states, 5 runs (70 to 73 atoms): 23 to 310 s each on 16 vCPUs (AMD EPYC).", "a search for a fragment's poses with the learned potential PET-MAD (67 atoms): 658 s on 16 vCPUs (AMD EPYC).", "a search for a fragment's poses among spectators with the learned potential PET-MAD (73 atoms): 663 s on 16 vCPUs (Intel Xeon).", "r²SCAN+rVV10 single point on a slab in our DFT code, with a search for lower electronic states, 3 runs (70 to 73 atoms): 128 to 324 s each on 16 vCPUs (AMD EPYC, Intel Xeon).", "optB88-vdW single point on a slab in our DFT code, with a search for lower electronic states, 3 runs (70 to 73 atoms): 42 to 76 s each on 16 vCPUs (AMD EPYC, Intel Xeon).", "RPBE single point on a slab in our DFT code, with a search for lower electronic states, 3 runs (70 to 73 atoms): 34 to 62 s each on 16 vCPUs (AMD EPYC).", "rev-vdW-DF2 force constants of an adsorbate by finite differences in our DFT code (73 atoms): 540 s on 16 vCPUs (Intel Xeon).", "rev-vdW-DF2 relaxation with a molecule's height held in our DFT code, with the learned potential PET-MAD choosing the steps, 2 runs (73 atoms): 75 to 200 s each on 16 vCPUs (AMD EPYC, Intel Xeon)."]}